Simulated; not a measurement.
{"formula": "NdB6", "space_group": "Pm-3m", "property": "relaxed structure and ground state", "method": {"name": "HSEsol", "program": "our DFT code", "in_general": "The crystal is relaxed with density functional theory in our DFT code, a plane-wave PAW code, using HSEsol, a hybrid of PBEsol with a quarter of exact exchange at short range, with spin. DFT starts from a learned potential's guess (PET-MAD or PET-OMat) where that lies near the starting structure, and from the starting structure too where the guess goes far. A few collinear magnetic orders are tried wherever a moment survives, and the relaxation keeps the starting symmetry unless such an order lowers it. All this is at 0 K, for perfectly ordered crystals, without zero-point energy, spin–orbit coupling, a Hubbard U or long-range dispersion forces. Here r²SCAN relaxes each crystal first and searches its magnetic orders. HSEsol then relaxes it again on a coarser k-mesh, and its energy is corrected to the usual mesh by the change that r²SCAN shows between the two. In HSE06, where we tested it, that leaves an error of about 2 meV per atom in an insulator, and up to 20 in a metal. Where both functionals give a crystal no moments and a gap of over 0.15 eV, and r²SCAN shows that the coarser mesh displaces its structure, that is corrected in the same way.", "caveats": ["Holding 4f in the core can leave false steps in formation energy against La and Lu, which keep it in the valence. We haven't measured them in HSEsol. A frozen 4f shell overstates the lanthanides' contraction. In our r²SCAN tests against measured cells, insulators' volumes were typically 2% too large with Pr or Nd and 1 to 2% too small with Dy to Tm, against 0.5% too large with Y, La or Lu.", "HSEsol keeps HSE06's screening length, which HSE06's authors chose partly by its agreement with 13 solids' measured band gaps.", "Our PAW files hold the 4f electrons of Nd in the core, as those of a trivalent ion, so its 4f moments and levels are left out unless a method treats that shell by name."]}, "notes": ["Nd is calculated as trivalent, with its 4f electrons held in the core, so their moment and levels are left out. Its PAW file is pslibrary's, regenerated by Quantum ESPRESSO 7.5's atomic code with an added f projector that was set by agreement with VASP.", "Holding 4f in the core can leave false steps in formation energy against La and Lu, which keep it in the valence. We haven't measured them in HSEsol. A frozen 4f shell overstates the lanthanides' contraction. In our r²SCAN tests against measured cells, insulators' volumes were typically 2% too large with Pr or Nd and 1 to 2% too small with Dy to Tm, against 0.5% too large with Y, La or Lu.", "HSEsol began from r²SCAN's result, and ran on a coarser k-mesh. Its energy is corrected to the usual mesh by the change that r²SCAN shows between the two, which in a metal leaves it uncertain by 5 to 20 meV per atom."], "values": {"volume_Å3_per_atom": 9.86, "density_g_per_cm3": 5.03, "formation_energy_eV_per_atom": -0.517, "band_gap_eV": 0.0, "magnetic_order_without_4f_moments": "none"}, "structure": {"cell": {"a": 4.102}, "sites": [["Nd", "1a", 0, 0, 0], ["B", "6f", 0.2001, 0.5, 0.5]], "relaxed_in": "HSEsol", "starting_structure": "a measured one from the Crystallography Open Database", "before_relaxation": {"space_group": "Pm-3m", "cell": {"a": 4.128}, "sites": [["Nd", "1a", 0, 0, 0], ["B", "6f", 0.207, 0.5, 0.5]]}}, "measured": ["Measured at an unlisted temperature: a = 4.128 Å (Blum and Bertaut, Acta Crystallographica 7, 81, 1954; COD 2311004). The relaxed volume is 1.9% smaller. In the measured cell, the relaxed fractional coordinates put every atom within 0.03 Å of its measured place."], "notes_on_the_results": {"notes": ["Relaxed NdB₆: space group Pm-3m, 7 atoms in the primitive cell, 9.86 Å³ per atom, 5.03 g/cm³", "Neighbours: Nd has 24 B at 3.01 Å. B has 5 B (1 at 1.64 and 4 at 1.74 Å) and 4 Nd at 3.01 Å.", "Formation energy: −0.517 eV per atom, from double hcp Nd (space group P6_3/mmc) and α-rhombohedral B (space group R-3m).", "Magnetism: no moments. Nd's 4f moment is left out, since its 4f electrons are held in the core.", "r²SCAN had relaxed the crystal to 10.06 Å³ per atom.", "Band gap (HSEsol): none, so it is a metal."]}, "run_times": {"this_calculation": ["Our DFT code, r²SCAN single point, 6 runs (7 atoms): from 3 s (1,372 k-points) to 5 s (500 k-points, light settings) on 4 vCPUs (AMD EPYC), summing to 23 s.", "Our DFT code, r²SCAN relaxation (7 atoms, 9×9×9 k-mesh, 6 steps): 5 s on 4 vCPUs (AMD EPYC).", "Our DFT code, HSEsol relaxation (7 atoms, 256 k-points, 5 steps): 54 s on 16 vCPUs (Intel Xeon).", "Together these used 16 vCPU-minutes."]}}